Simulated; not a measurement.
{"film": "amorphous SnO₂", "defect": "an oxygen vacancy", "series": "Oxygen vacancies in amorphous SnO₂, from site to site", "method": "Plane-wave PAW DFT in our DFT code, at the one k-point (¼, ¼, ¼) and at the film's own fixed lattice. r²SCAN found the structures, with the middle of a smooth cutoff at 330 eV in the searches and then at 540 eV. HSE06, DD-PBE0 and HISS are single points at those structures, at 510 eV. DD-PBE0 has 1/ε∞ = 0.259 of exact exchange, by the film's calculated ε∞, and HISS is a double range-separated hybrid. An even number of electrons was relaxed without spin, and then tested for a lower magnetic state in r²SCAN, but in the hybrids only at saddles with a narrow gap. \"HSE06, relaxed\" is no single point, but has each structure converged again in HSE06. At each charge DFT relaxed starting structures about the site, and for a full shell that stayed there a learned potential proposed more. The lowest form at the site was taken, which needn't be the lowest in the cell. Where hops were searched, it then settled, step by step, into any lower minimum that it reaches with its electrons kept, either over less than 0.2 eV or, if that minimum is no hop away, by a way no higher than its lowest hop. Values are for the settled form unless they say otherwise. A vacancy lies at that O site of the perfect film which is left over when all O are matched to those by the least movement, so it can move while trapped electrons stay on some of the same metals. An ionised one often settles at another site, and its main level then includes that move. Annealing, which wasn't done, would let an ionised one find lower sites and the glass close up further about it, and so raise its levels. Where no other start held two electrons, some moved metals or an O by 1 to 3 Å to make room for them, and how fast such a form arises is unknown. A formation energy has the Fermi level at the conduction edge, counts O from ½O₂ and H from ½H₂ at rest, and has Kumagai and Oba's correction for a charge's images. A level (q/q′) is the Fermi level at which those charges tie. Levels are counted from the same method's conduction edge in the perfect cell, with its atoms at rest, so a negative one is in the gap and a positive one in the band. That edge is at Γ, from a 2×2×2 mesh. Electrons that spread over more than a quarter of the atoms are the band's, and give no value. Atoms' shares and charges, lengths and harmonic wavenumbers are r²SCAN's. A free energy adds the ideal gas and three modes for each atom that comes or goes, and no other change in the film's vibrations or edges. To see whether the glass itself had relaxed, each full shell's form was undone, with any missing O put back in the best of up to 25 holes. A form one hop away wasn't, and may include such a gain. It's the end of one of the lowest few hops, and others may end lower. A metal counts as bonded to O and to H within 2.6 and 2.35 Å for Sn. A bond to O is broken or made if it passes that by 0.15 Å on both sides. Coordinates are in Å from the O, the vacant site, the H or the middle of two H.", "film's_making": "The film is modelled by 6 cubic and periodic cells of 156 atoms, with no surface and no hydrogen of their own. They're fully oxidised (Sn at +4), so no cation dopes them, and they have no carriers. A learned potential cooled each from a melt, at 30 K/ps from 1,900 to 700 K, at no pressure. r²SCAN relaxed the cells to zero pressure, though a cube keeps a shear stress, mostly of 1 to 2 GPa, and aged them: it put a vacancy (neutral, and +2) or a proton at each O, or a hydride beside each metal atom, relaxed, undid that and relaxed again, and kept forms that were over 0.04 eV lower with no O–O or metal–metal bond. A wider search can still find lower ones. A sputtered or ALD film isn't made so, and its structure may differ.", "known_errors": "A random sample of defects was repeated, across some tens of amorphous oxides of In or Sn with various other cations. At the same structures, 34 r²SCAN levels differed in VASP by 0.03 eV, and 70 formation energies by 0.05 (root mean squares; 2 and 4% of the gap). From each method's conduction edge, 136 levels lay on average 0.53 eV higher in r²SCAN than in the RPA with G₀W₀'s edge, and 0.38 higher in HSE06 (20 and 14% of G₀W₀'s gap). DD-PBE0's and HISS's differed from the RPA's by 2 and 4% of it (root mean squares), though their gaps are 19 and 23% wider. None of those was a one-electron level, or that of a hydroxyl's own search. The following tests are of the same methods in amorphous In–Ga–Zn oxides, and not in this film. At 34 sites r²SCAN's search was repeated with twice the effort and another seed. Of their 60 forms, 49 kept their energy within 0.05 eV. Seven came out lower, by up to 0.4 eV (about 30% of r²SCAN's gap), and four higher, by up to 0.75. Forms in five compositions were relaxed again in cells eight times as large, in r²SCAN at the lower cutoff and with no new search. Some bare vacancies then gave their electrons to the band, and fell by 0.4 to 1.5 eV (30% of r²SCAN's gap or more), so the small cell can hold forms that a film wouldn't. They were all three neutral ones whose filled level lay within 0.3 eV of the conduction edge, three of 13 from there to 0.7, and seven of nine at +1 within 0.6, but none of 13 deeper forms. With electrons kept at the defect, 39 levels moved by 0.05 eV (root mean square; 4% of that gap), and 81 formation energies by 0.06, but 20 others, in which more than five atoms move over 0.5 Å, by 0.18 (15%). Where the ionised vacancy barely stays at its site, how far it settles depends on the search. ", "lab_check": "Nothing that this method gives for defects in this film has been checked against measurements. Against six measured amorphous oxides with Sn or Mg, HSE06's gaps were on average 31% too narrow, and HISS's and DD-PBE0's 12 and 15% off (root mean squares). What follows is of the same method in oxides of In, Ga and Zn alone. We found no measured thermodynamic level or formation energy of this defect in an amorphous film, so those and their trends with composition are unchecked. In crystalline ZnO, each method makes the vacancy deep, with no stable +1 charge, as is observed. Its filled level's depth there was 32% (1.0 eV) less than its absorption peak's energy in HSE06, which misses our bar of 0.8 eV, and 9 to 11% less in DD-PBE0 and HISS. With no bar set, 53 neutral vacancies' filled levels in amorphous InGaZnO₄ were compared with the mean optical depths of states in two sorts of transistor, which were put down to vacancies only by comparison with DFT. On average HSE06's were 17 and 31% too shallow, DD-PBE0's 36 and 13% too deep, and HISS's within 15%. HSE06's gap of amorphous InGaZnO₄ is 21% under measured ones, and DD-PBE0's and HISS's are 8 to 9% over.", "cell": {"atoms": "Sn52 O104", "side_Å": 12.63, "film's_density_g/cm³": 6.41}, "site": "cell 2, site 129 (Sn3), an O that was chosen at random, apart from its cell's others", "that_O_in_the_perfect_film": {"its_metals_(and_how_many_O_each_has)": "Sn at 2.06 Å (6 O), Sn at 2.07 Å (6 O), Sn at 2.21 Å (7 O)", "Bader_charge_e": -1.26, "electron's_potential_energy_over_the_mean_at_O_eV": 0.58, "atoms_within_3.5_Å_xyz": "O 0.00 0.00 0.00; Sn 1.21 -1.66 -0.18; Sn -0.92 0.21 -1.85; Sn 1.55 1.57 0.16; O 0.42 1.88 -1.66; O 0.53 -1.19 -2.23; O 2.67 -0.21 0.13; O 1.45 1.00 2.15; O -0.59 -2.74 0.25; O -0.02 2.70 0.86; O -2.39 1.47 -1.03; O 1.26 -2.03 1.93; O -0.79 -0.16 2.97; Sn -0.53 1.75 2.60; O -2.26 -1.46 -1.93"}, "cell's_gap_eV": {"r²SCAN": 0.89, "HSE06": 1.85, "DD-PBE0": 2.64, "HISS": 2.8, "HSE06, relaxed": 1.91}, "calculated_static_permittivity_in_the_correction": 13.4, "charges": [{"charge": "+2", "starting_structures": "22", "film's_change": {"furthest_move": "O by 0.36 Å", "bonds_made": "1 Sn–O"}, "atoms_within_3.5_Å_xyz": "O 0.48 1.60 -1.52; Sn 1.34 -1.87 -0.15; O 0.49 -1.11 -2.01; Sn -1.02 0.25 -2.11; Sn 1.76 1.72 0.31; O 2.54 -0.23 0.11; O -0.58 -2.57 0.19; O -0.03 2.55 0.82; O 1.39 0.91 2.14; O -2.32 1.38 -0.98; O -0.90 -0.19 2.79; O 1.25 -2.02 1.95; Sn -0.56 1.73 2.62; O -2.26 -1.41 -2.06", "formation_energy_eV": {"r²SCAN": 1.87, "HSE06": 1.95, "DD-PBE0": 2.66, "HISS": 3.06, "HSE06, relaxed": 2.02}, "of_which_the_images'_correction_in_r²SCAN_eV": 0.42}, {"charge": "+1", "starting_structures": "5, of which 1 gave electrons to the conduction band", "trapped_electrons": {"of_the_highest_filled_level": "Sn with 5 O has 32% (and gains 0.45 e)"}, "film's_change": {"furthest_move": "Sn by 2.62 Å", "move_over_0.5_Å": "2 Sn and 4 O", "bonds_broken": "3 Sn–O", "bonds_made": "8 Sn–O"}, "trapped_electrons'_Kohn–Sham_level_eV": {"r²SCAN": -0.53, "HSE06": -1.05, "DD-PBE0": -1.78, "HISS": -1.62, "HSE06, relaxed": -1.26}, "formation_energy_eV": {"r²SCAN": 3.47, "HSE06": 3.46, "DD-PBE0": 3.85, "HISS": 4.42, "HSE06, relaxed": 3.45}, "of_which_the_images'_correction_in_r²SCAN_eV": 0.11}, {"charge": "0", "starting_structures": "76, of which 48 gave electrons to the conduction band, 3 trapped their charge elsewhere in the film and 9 went to another place or bonding", "trapped_electrons": {"of_the_highest_filled_level": "Sn with 3 O has 33% (and gains 0.92 e)"}, "film's_change": {"furthest_move": "Sn by 2.50 Å", "move_over_0.5_Å": "2 Sn and 2 O", "bonds_broken": "3 Sn–O", "bonds_made": "6 Sn–O"}, "atoms_within_3.5_Å_xyz": "O 0.62 1.62 -1.51; Sn 1.40 -1.83 -0.16; Sn -0.99 0.26 -2.11; O 0.56 -1.08 -2.03; O -1.98 1.29 -0.74; Sn 1.82 1.78 0.33; O 2.59 -0.18 0.15; O 1.27 0.81 2.14; O -1.37 -0.10 2.24; O -0.53 -2.58 0.12; O 0.01 2.62 0.88; O 1.23 -1.99 1.93; Sn -0.54 1.71 2.60; Sn -3.25 0.45 0.76; O -2.26 -1.40 -2.08", "trapped_electrons'_Kohn–Sham_level_eV": {"r²SCAN": -0.44, "HSE06": -1.0, "DD-PBE0": -1.73, "HISS": -1.53, "HSE06, relaxed": -1.13}, "formation_energy_eV": {"r²SCAN": 3.33, "HSE06": 3.03, "DD-PBE0": 3.06, "HISS": 3.51, "HSE06, relaxed": 3.02}}], "level_(+2/0)_from_the_conduction_edge_eV": {"r²SCAN": 0.73, "HSE06": 0.54, "DD-PBE0": 0.2, "HISS": 0.22, "HSE06, relaxed": 0.5}, "stable_charge_at_the_conduction_edge,_before_any_hop": {"r²SCAN": "+2", "HSE06": "+2", "DD-PBE0": "+2", "HISS": "+2", "HSE06, relaxed": "+2"}, "those_methods_agree_on_it": true, "levels_with_every_charge_at_the_chosen_site_eV": {"(+2/+1)": {"r²SCAN": 1.6, "HSE06": 1.51, "DD-PBE0": 1.19, "HISS": 1.36, "HSE06, relaxed": 1.43}, "(+1/0)": {"r²SCAN": -0.14, "HSE06": -0.43, "DD-PBE0": -0.79, "HISS": -0.91, "HSE06, relaxed": -0.43}}, "correlation_energy_U_there,_the_second_electron's_level_less_the_first's_eV": {"r²SCAN": -1.74, "HSE06": -1.94, "DD-PBE0": -1.97, "HISS": -2.27, "HSE06, relaxed": -1.87}, "notes": ["At charge +1, in r²SCAN, the highest filled level lies over the conduction edge or within 0.6 eV of it, so in a larger cell the band may take its electrons.", "At charge 0, r²SCAN's search found a way under 0.2 eV high on which it gives electrons to the conduction band.", "At charge 0, a start whose charge was trapped further off, and so doesn't count as this defect's, lay 0.5 eV lower in the search.", "At charge 0, the first starts gave no form, so further ones moved metals or an O by 1 to 3 Å, and how fast this one arises is unknown.", "At charge 0, a start in which the vacancy went to another site lay 0.5 eV lower in the search.", "At charge 0, the film doesn't go back once the defect is undone, but in r²SCAN stays 1.92 eV over where it began."], "note_on_the_runs": "A run of rough relaxations has up to four, with the time of all and the steps of the longest.", "run_times": ["rough r²SCAN relaxations of a search, in our DFT code, 48 runs (155 to 156 atoms): 72 to 1,419 s each on 4 vCPUs (AMD EPYC, Intel Xeon).", "relaxations with a learned potential, and not DFT, 2 runs (155 atoms): 5 to 7 s each on one shared H100.", "r²SCAN relaxation and single point, in our DFT code, 5 runs (155 to 156 atoms): 197 to 356 s each on 8 vCPUs (AMD EPYC, Intel Xeon).", "single points in HSE06, DD-PBE0, HISS, with the search for lower states, in our DFT code, 4 runs (155 to 156 atoms): 40 to 92 s each on one H100.", "HSE06 relaxation and single point, in our DFT code, 4 runs (155 to 156 atoms): 20 to 43 s each on one H100.", "the molecule O₂ in each method, in our DFT code (2 atoms): 82 s on one H200.", "r²SCAN force constants by finite differences, in our DFT code (156 atoms): 255 s on 8 vCPUs (AMD EPYC).", "single points in r²SCAN, HSE06, DD-PBE0, HISS, with the search for lower states, in our DFT code (156 atoms): 4,102 s on 32 vCPUs (Intel Xeon).", "single points in HSE06, with the search for lower states, in our DFT code (156 atoms): 39 s on one H100."]}